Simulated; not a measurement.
{"formula": "Mg3Pd12Sn", "space_group": "P4/mmm", "property": "Mössbauer parameters", "of": {"nucleus": "119Sn"}, "method": {"name": "r²SCAN", "program": "dft", "known_error": "In our tests its isomer shifts missed 27 measured ones by 0.12 mm/s on average, and its splittings were typically a quarter off, and too large for tin(II)."}, "notes": ["The parameters are for atoms at rest. Velocities are for the γ ray of 23.87 keV. The splitting has the sign of eQVzz, for the excited level's tabulated quadrupole moment Q of −132 mb (Stone, IAEA, INDC(NDS)-0833, 2021).", "The isomer shift is against CaSnO₃ or SnO₂, from the density at the nucleus by a straight line that is fitted to the measured shifts of 27 sites. How well it ranks similar crystals hasn't been tested.", "Spin–orbit coupling is left out, which can move the gradients at and beside Sn. In our tests it moved some heavy elements' by next to nothing, and Bi's in Bi₂Se₃ by over half."], "structure": {"cell": {"a": 3.965, "c": 15.679}, "sites": [["Mg", "1a", 0, 0, 0], ["Mg", "2g", 0, 0, 0.2479], ["Pd", "1c", 0.5, 0.5, 0], ["Pd", "1d", 0.5, 0.5, 0.5], ["Pd", "2h", 0.5, 0.5, 0.2469], ["Pd", "4i", 0, 0.5, 0.1235], ["Pd", "4i", 0, 0.5, 0.3724], ["Sn", "1b", 0, 0, 0.5]], "relaxed_in": "r²SCAN", "starting_structure": "a calculated one from the Alexandria database"}, "values": {"sites": {"Sn": {"isomer_shift_mm_per_s": 1.68, "quadrupole_splitting_mm_per_s": 0.08, "Vzz_1e21_V_per_m2": -0.91, "asymmetry": 0, "Vzz_axis": "along c"}}}, "ground_state": {"method": "r²SCAN", "program": "dft", "energy_above_hull_meV_per_atom": 12, "magnetic_order": "none"}, "notes_on_the_results": {"notes": ["By Löwdin's projections, Sn's valence shell holds 1.43 s and 2.51 p electrons, of which the p orbital along the axis of Vzz holds 0.87 electrons, and the two across it 0.82 each on average. These counts move charge from anions to cations, so they compare only between sites with like neighbours, and to about 0.03 electron. In our tests an imbalance of under 0.2 electron followed the gradient poorly. In a few test crystals an s electron was worth about +3.6 mm/s of shift, and a p electron −0.4."]}, "run_times": {"this_property": ["r²SCAN single point with electric field gradients (16 atoms, 768 k-points): 13 s on 16 vCPUs (AMD EPYC).", "r²SCAN single point with electric field gradients (16 atoms, 392 k-points): 70 s on 4 vCPUs (Intel Xeon).", "r²SCAN single point (16 atoms, 864 k-points): 21 s on 16 vCPUs (AMD EPYC).", "Together these used 14 vCPU-minutes."]}}